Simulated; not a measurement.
{"formula": "K2Ag2TiTe4", "space_group": "C222", "property": "Bader charges", "method": {"name": "r²SCAN+rVV10, with Bader's analysis of the density", "program": "our DFT code", "known_error": "In our tests on over 100 crystals, our DFT code's and VASP's mean charges of an element differed by 0.01 e in the median, and by about 0.3 e at most, in perchlorates, where our DFT code's match a calculation with all the electrons."}, "notes": ["A Bader charge is not an oxidation state: in a salt it's usually smaller, and in an alloy it also counts how the atoms share the space.", "Our own script averages the atoms' charges, and gives any maximum of the density on a bond between two like atoms of a non-metal or metalloid to those atoms.", "The values leave out spin–orbit coupling.", "The remaining notes are on the crystal's structure and ground state.", "r²SCAN+rVV10 puts Cu's and Ag's filled d levels too high, so such a compound's gap is typically 0.6 to 1.1 eV too narrow, and can close."], "values": {"mean_charges_e": {"K": 0.82, "Ag": 0.03, "Ti": 1.47, "Te": -0.8}, "mean_basin_volumes_Å3": {"K": 23.4, "Ag": 24.1, "Ti": 12.1, "Te": 45.3}}, "structure": {"cell": {"a": 6.351, "b": 14.347, "c": 6.325}, "sites": [["K", "4k", 0.25, 0.25, 0.2555], ["Ag", "2a", 0, 0, 0], ["Ag", "2c", 0.5, 0, 0.5], ["Ti", "2b", 0, 0.5, 0], ["Te", "8l", 0.2341, 0.3874, 0.7661]], "relaxed_in": "r²SCAN+rVV10", "starting_structure": "a calculated one, made by putting other elements into a structure from the Materials Project or the Crystallography Open Database and relaxing it with the learned potential PET-OMat"}, "ground_state": {"method": "r²SCAN+rVV10", "program": "our DFT code", "energy_above_hull_meV_per_atom": 0, "magnetic_order": "none"}, "run_times": {"this_property": ["Our DFT code, r²SCAN+rVV10 single point with Bader charges (9 atoms, 144 k-points): 80 s on 4 vCPUs (Intel Xeon)."]}}